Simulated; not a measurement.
{"formula": "Mg3(PO4)2", "space_group": "P2_1/c", "property": "Seebeck coefficient against doping and temperature", "of": {"carriers": "electrons"}, "method": {"name": "Boltzmann equation at a constant relaxation time, on HSE06's bands with spin–orbit coupling, as our own script fitted them to its levels and r²SCAN's", "program": "The DFT code and BoltzTraP2 26.3.1", "known_error": "In our only tests with gaps over 1 eV in r²SCAN, on three oxides and TiCoSb, whose gaps reach 2.2 eV, it fell short of all 14 measured coefficients, typically by a third. Our checks add no k-points between the lines that a note describes, so a value can occasionally be off by several times what they show, above all where many bands cross near an edge, as in a supercell."}, "notes": ["Each mass is that of one parabolic band with as many electrons and the same conductivity or Seebeck coefficient.", "The values without an axis are for grains of all orientations side by side. In so low a symmetry the axes are the conductivity's principal ones, which are found anew at each doping and temperature.", "While one sign of carrier conducts, the coefficient depends on how the relaxation time changes with energy, and not on its length. The second set of values has scattering in proportion to the density of states, which in doped crystals missed measurements by more, nearly always falling short, and sometimes had the wrong sign.", "The highest power factor is sought among the dopings of 10¹⁷ to 10²¹ per cm³ that give the coefficient the carriers' own sign, and leave the Fermi level within 0.5 eV of the gap.", "Doping only moves the Fermi level in the static crystal's bands, which is crude at 10²¹ per cm³. Phonon drag and polarons are left out, and whether the crystal can be so doped or so heated isn't calculated.", "The remaining notes are on the crystal's structure and ground state.", "The gap in r²SCAN is typically 20 to 30% too narrow, by our tests."], "caution": "Some of these results are doubtful; see the notes after them.", "values": {"net_doping_per_cm3": [1e+18, 1e+19, 1e+20, 1e+21], "seebeck_coefficient_microvolt_per_K": {"300 K": [-405, -214, -68, null], "600 K": [-495, -299, -125, null], "900 K": [-548, -351, -167, null]}, "seebeck_coefficient_with_scattering_by_density_of_states_microvolt_per_K": {"300 K": [-361, -174, -45, null], "600 K": [-449, -254, -90, null], "900 K": [-500, -304, -126, null]}, "seebeck_coefficient_by_axis_microvolt_per_K": {"best conducting": {"300 K": [-405, -214, -68, null], "600 K": [-495, -299, -125, null], "900 K": [-548, -351, -167, null]}, "second": {"300 K": [-405, -214, -69, null], "600 K": [-495, -299, -125, null], "900 K": [-548, -351, -167, null]}, "third": {"300 K": [-405, -214, -68, null], "600 K": [-495, -299, -125, null], "900 K": [-548, -351, -167, null]}}, "conductivity_over_relaxation_time_1e18_per_ohm_m_s": {"300 K": [0.055, 0.55, 5.4, null], "600 K": [0.054, 0.54, 5.3, null], "900 K": [0.053, 0.53, 5.2, null]}, "conductivity_over_relaxation_time_by_axis_1e18_per_ohm_m_s": {"best conducting": {"300 K": [0.056, 0.56, 5.4, null], "600 K": [0.055, 0.55, 5.4, null], "900 K": [0.054, 0.54, 5.3, null]}, "second": {"300 K": [0.055, 0.55, 5.4, null], "600 K": [0.054, 0.54, 5.3, null], "900 K": [0.053, 0.53, 5.2, null]}, "third": {"300 K": [0.055, 0.54, 5.3, null], "600 K": [0.053, 0.53, 5.2, null], "900 K": [0.052, 0.52, 5.1, null]}}, "fermi_level_above_the_conduction_band_bottom_eV": {"300 K": [-0.06, 0.01, 0.15, null], "600 K": [-0.17, -0.04, 0.13, null], "900 K": [-0.3, -0.12, 0.11, null]}, "conductivity_mass_in_electron_masses": {"300 K": [0.51, 0.51, 0.53, null], "600 K": [0.52, 0.52, 0.53, null], "900 K": [0.53, 0.53, 0.54, null]}, "seebeck_mass_in_electron_masses": {"300 K": [0.5, 0.5, 0.51, null], "600 K": [0.51, 0.51, 0.51, null], "900 K": [0.51, 0.51, 0.51, null]}, "highest_power_factor_over_relaxation_time_1e10_W_per_m_K2_s": {"300 K": 3.0, "600 K": 8.3, "900 K": 15}, "doping_at_that_power_factor_per_cm3": {"300 K": 3e+19, "600 K": 9e+19, "900 K": 2e+20}, "seebeck_coefficient_at_that_power_factor_microvolt_per_K": {"300 K": -133, "600 K": -132, "900 K": -133}, "gap_of_these_bands_eV": 7.12}, "structure": {"cell": {"a": 5.085, "b": 8.208, "c": 8.847, "beta": 120.93}, "sites": [["Mg", "2a", 0, 0, 0], ["Mg", "4e", 0.0119, 0.1435, 0.6077], ["P", "4e", 0.3364, 0.6952, 0.3011], ["O", "4e", 0.1825, 0.6354, 0.7395], ["O", "4e", 0.1922, 0.5753, 0.145], ["O", "4e", 0.26, 0.6449, 0.4417], ["O", "4e", 0.3172, 0.1988, 0.1233]], "relaxed_in": "r²SCAN", "starting_structure": "a measured one from the Crystallography Open Database"}, "ground_state": {"method": "r²SCAN", "program": "dft", "energy_above_hull_meV_per_atom": 0, "magnetic_order": "none"}, "notes_on_the_results": {"notes": ["The bands are r²SCAN's, corrected by a fit to HSE06's own levels at 37 k-points. Near the edges the fit misses a point that is left out of it by about 1 meV, on average.", "The bands have a gap of 7.12 eV, against a gap of 5.94 eV in r²SCAN with spin–orbit coupling.", "Within 0.3 eV of their bottom, the conduction bands have minima at Γ (one valley).", "The sums count the calculated bands' states within 1.2 eV of the band edges, with BoltzTraP2's limit on the Fermi function's argument (fd._FD_XMAX) set to 60. For the second set, our script finds the mean squared velocity at each energy in bins of 0.005 meV, on up to eight randomly shifted k-meshes.", "BoltzTraP2 interpolated the bands from 521 k-points that symmetry leaves distinct, and misses further points near the edges by about 1 meV. The crystal's lattice planes lie up to 8.2 Å apart, so each k-point near a band edge was put on a line of 16 across the zone, at right angles to those planes. As a check, the sums were repeated with lines of half as many, and with a Fourier series that is smoother from one line to the next, each time with other random shifts. That changes the given tables of Seebeck coefficients and conductivities by 5% or less, with a coefficient's size taken as at least 86 μV/K and at most 500.", "A null Seebeck coefficient at one doping is where the Fermi level would lie over 0.5 eV beyond the gap, which wasn't calculated."]}, "run_times": {"this_property": ["r²SCAN+SOC single point with band energies, 9 runs (26 atoms, 36 k-points): from 17 s (bands at 7 k-points) to 2.0 min (bands at 91 k-points) on 16 vCPUs, summing to 9.1 min.", "Gaussian-process model of a hybrid's correction to the bands, 3 runs: 1 to 2 s each on 4 vCPUs (Intel Xeon), summing to 5 s.", "HSE06+SOC single point with band energies, 3 runs (26 atoms, 12 k-points, light settings): from 70 s (bands at 9 k-points) to 2.0 min (bands at 12 k-points) on 32 vCPUs, summing to 4.8 min.", "BoltzTraP2, band interpolation and Boltzmann transport, 3 runs (26 atoms, 14 bands): from 21 s to 29 s (both of those: 521 irreducible k-points) on 4 vCPUs (AMD EPYC), summing to 76 s.", "BoltzTraP2, band interpolation and search for valleys (26 atoms, 14 bands, 163 irreducible k-points): 4 s on 4 vCPUs (AMD EPYC).", "Together these used 5.1 vCPU-hours."]}}